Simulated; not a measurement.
{"formula": "C18H30Ni2O24Zn", "space_group": "C2", "property": "electric field gradients and quadrupole couplings", "method": {"name": "r²SCAN+U+rVV10 (U = 2.4 eV on Ni)", "program": "our DFT code", "known_error": "In our tests on 74 crystals, none a known magnet or with a U, 83 quadrupole couplings lay typically 10% from the measured ones, but small ones can be far off, and in four salts with nearly degenerate d orbitals Fe's Mössbauer splittings were mostly 1.6 to 3 times too large."}, "notes": ["The gradients are for atoms at rest. Vzz is the tensor's principal value of largest size. A coupling is the size of eQVzz/h, for the isotope's tabulated quadrupole moment Q (Stone, IAEA, INDC(NDS)-0833, 2021). A site's number counts its element's sites in the structure's order.", "The gradient at Ni is less sure than the known error says. In our repeats of gradients over 0.3 × 10²¹ V/m² that passed our other checks, our DFT code's and VASP's sizes differed by over a quarter at 17 of 48 sites of Ni and 12 of 44 of Ir, against 4% of all others.", "The gradients are those of the magnetic state, whose order, uneven filling of the orbitals or slight distortion can give a site a gradient or an asymmetry that the structure's symmetry forbids. Where it makes a site's atoms differ, the largest is given. An NQR line leaves out the hyperfine field of that order, which would split it.", "Our tests had no ²H. Where water or a CH₃, NH₃ or NH₄ group turns, a measured coupling is an average, and can be far smaller.", "The remaining notes are on the crystal's structure and ground state.", "In our tests on oxides of divalent Mn or Ni, the gap in r²SCAN with a U was mostly too narrow, by up to 1.8 eV.", "r²SCAN+U+rVV10 can choose the wrong magnetic order, or give one to a crystal that really has none."], "caution": "Some of these results are doubtful; see the notes after them.", "structure": {"cell": {"a": 16.871, "b": 12.98, "c": 6.383, "beta": 111}, "sites": [["Zn", "2a", 0, 0.0029, 0], ["Ni", "4c", 0.2418, 0.2128, 0.7662], ["H", "2a", 0, 0.605, 0], ["H", "2b", 0, 0.3379, 0.5], ["H", "4c", 0.0623, 0.9304, 0.6845], ["H", "4c", 0.0775, 0.8754, 0.339], ["H", "4c", 0.0923, 0.0447, 0.7013], ["H", "4c", 0.1183, 0.8678, 0.1484], ["H", "4c", 0.1323, 0.319, 0.2002], ["H", "4c", 0.1332, 0.6226, 0.6983], ["H", "4c", 0.1271, 0.1274, 0.4101], ["H", "4c", 0.1463, 0.7956, 0.863], ["H", "4c", 0.1698, 0.155, 0.0617], ["H", "4c", 0.1981, 0.05, 0.5644], ["H", "4c", 0.2134, 0.8772, 0.0313], ["H", "4c", 0.1845, 0.7641, 0.5301], ["H", "4c", 0.2446, 0.0784, 0.0785], ["H", "4c", 0.2475, 0.3505, 0.4502], ["C", "2a", 0, 0.1953, 0], ["C", "2a", 0, 0.3083, 0], ["C", "2a", 0, 0.5216, 0], ["C", "2b", 0, 0.4211, 0.5], ["C", "2b", 0, 0.635, 0.5], ["C", "2b", 0, 0.7496, 0.5], ["C", "4c", 0.0747, 0.3615, 0.1133], ["C", "4c", 0.0747, 0.4739, 0.6132], ["C", "4c", 0.075, 0.581, 0.6112], ["C", "4c", 0.0752, 0.4684, 0.1119], ["C", "4c", 0.1523, 0.4122, 0.7355], ["C", "4c", 0.1568, 0.5249, 0.2264], ["O", "4c", 0.063, 0.9948, 0.7639], ["O", "4c", 0.067, 0.1452, 0.1089], ["O", "4c", 0.0705, 0.7975, 0.5681], ["O", "4c", 0.0871, 0.913, 0.218], ["O", "4c", 0.1468, 0.3162, 0.703], ["O", "4c", 0.1573, 0.6194, 0.1804], ["O", "4c", 0.1567, 0.1058, 0.565], ["O", "4c", 0.1745, 0.8156, 0.0192], ["O", "4c", 0.2177, 0.458, 0.866], ["O", "4c", 0.2197, 0.476, 0.3591], ["O", "4c", 0.2244, 0.1499, 0.0429], ["O", "4c", 0.2372, 0.7781, 0.5072]], "relaxed_in": "r²SCAN+U+rVV10 (U = 2.4 eV on Ni)", "starting_structure": "a measured one from the Crystallography Open Database"}, "values": {"sites": {"Zn": {"Vzz_1e21_V_per_m2": 3.34, "asymmetry": 0.4, "Vzz_axis": "towards a neighbouring O", "isotope": "67Zn", "quadrupole_coupling_size_MHz": 9.84, "highest_NQR_line_MHz": 2.86}, "Ni": {"Vzz_1e21_V_per_m2": -2.17, "asymmetry": 0.42, "isotope": "61Ni", "quadrupole_coupling_size_MHz": 8.51, "highest_NQR_line_MHz": 4.38}, "H1": {"Vzz_1e21_V_per_m2": 2.87, "asymmetry": 0.02, "isotope": "2H", "quadrupole_coupling_size_MHz": 0.198, "highest_NQR_line_MHz": 0.15}, "H2": {"Vzz_1e21_V_per_m2": 2.86, "asymmetry": 0.01, "isotope": "2H", "quadrupole_coupling_size_MHz": 0.198, "highest_NQR_line_MHz": 0.149}, "H3": {"Vzz_1e21_V_per_m2": 3.65, "asymmetry": 0.14, "isotope": "2H", "quadrupole_coupling_size_MHz": 0.253, "highest_NQR_line_MHz": 0.198}, "H4": {"Vzz_1e21_V_per_m2": 3.64, "asymmetry": 0.11, "isotope": "2H", "quadrupole_coupling_size_MHz": 0.252, "highest_NQR_line_MHz": 0.196}, "H5": {"Vzz_1e21_V_per_m2": 3.36, "asymmetry": 0.15, "isotope": "2H", "quadrupole_coupling_size_MHz": 0.232, "highest_NQR_line_MHz": 0.183}, "H6": {"Vzz_1e21_V_per_m2": 2.83, "asymmetry": 0.14, "isotope": "2H", "quadrupole_coupling_size_MHz": 0.196, "highest_NQR_line_MHz": 0.154}, "H7": {"Vzz_1e21_V_per_m2": 2.82, "asymmetry": 0.04, "isotope": "2H", "quadrupole_coupling_size_MHz": 0.195, "highest_NQR_line_MHz": 0.148}, "H8": {"Vzz_1e21_V_per_m2": 2.83, "asymmetry": 0.05, "isotope": "2H", "quadrupole_coupling_size_MHz": 0.196, "highest_NQR_line_MHz": 0.149}, "H9": {"Vzz_1e21_V_per_m2": 3.67, "asymmetry": 0.08, "isotope": "2H", "quadrupole_coupling_size_MHz": 0.254, "highest_NQR_line_MHz": 0.195}, "H10": {"Vzz_1e21_V_per_m2": 3.75, "asymmetry": 0.08, "isotope": "2H", "quadrupole_coupling_size_MHz": 0.259, "highest_NQR_line_MHz": 0.199}, "H11": {"Vzz_1e21_V_per_m2": 3.76, "asymmetry": 0.12, "isotope": "2H", "quadrupole_coupling_size_MHz": 0.26, "highest_NQR_line_MHz": 0.203}, "H12": {"Vzz_1e21_V_per_m2": 2.46, "asymmetry": 0.11, "isotope": "2H", "quadrupole_coupling_size_MHz": 0.17, "highest_NQR_line_MHz": 0.132}, "H13": {"Vzz_1e21_V_per_m2": 2.11, "asymmetry": 0.12, "isotope": "2H", "quadrupole_coupling_size_MHz": 0.146, "highest_NQR_line_MHz": 0.114}, "H14": {"Vzz_1e21_V_per_m2": 4.02, "asymmetry": 0.11, "isotope": "2H", "quadrupole_coupling_size_MHz": 0.278, "highest_NQR_line_MHz": 0.216}, "H15": {"Vzz_1e21_V_per_m2": 3.1, "asymmetry": 0.13, "isotope": "2H", "quadrupole_coupling_size_MHz": 0.214, "highest_NQR_line_MHz": 0.168}, "H16": {"Vzz_1e21_V_per_m2": 3.13, "asymmetry": 0.15, "isotope": "2H", "quadrupole_coupling_size_MHz": 0.217, "highest_NQR_line_MHz": 0.17}, "C1": {"Vzz_1e21_V_per_m2": 4.02, "asymmetry": 0.52}, "C2": {"Vzz_1e21_V_per_m2": 1.98, "asymmetry": 0.76}, "C3": {"Vzz_1e21_V_per_m2": 3.95, "asymmetry": 0.09}, "C4": {"Vzz_1e21_V_per_m2": 4.2, "asymmetry": 0.1}, "C5": {"Vzz_1e21_V_per_m2": 1.98, "asymmetry": 0.7}, "C6": {"Vzz_1e21_V_per_m2": 4.08, "asymmetry": 0.45}, "C7": {"Vzz_1e21_V_per_m2": 3.92, "asymmetry": 0.08}, "C8": {"Vzz_1e21_V_per_m2": 2.36, "asymmetry": 0.44}, "C9": {"Vzz_1e21_V_per_m2": 3.8, "asymmetry": 0.09}, "C10": {"Vzz_1e21_V_per_m2": 2.34, "asymmetry": 0.41}, "C11": {"Vzz_1e21_V_per_m2": 3.67, "asymmetry": 0.41}, "C12": {"Vzz_1e21_V_per_m2": 3.68, "asymmetry": 0.37}, "O1": {"Vzz_1e21_V_per_m2": -15.4, "asymmetry": 0.59, "isotope": "17O", "quadrupole_coupling_size_MHz": 9.53, "highest_NQR_line_MHz": 2.7}, "O2": {"Vzz_1e21_V_per_m2": -10.7, "asymmetry": 0.85, "isotope": "17O", "quadrupole_coupling_size_MHz": 6.62, "highest_NQR_line_MHz": 1.79}, "O3": {"Vzz_1e21_V_per_m2": -12.6, "asymmetry": 0.62, "isotope": "17O", "quadrupole_coupling_size_MHz": 7.81, "highest_NQR_line_MHz": 2.2}, "O4": {"Vzz_1e21_V_per_m2": -13.1, "asymmetry": 0.71, "isotope": "17O", "quadrupole_coupling_size_MHz": 8.11, "highest_NQR_line_MHz": 2.25}, "O5": {"Vzz_1e21_V_per_m2": -12.1, "asymmetry": 0.74, "isotope": "17O", "quadrupole_coupling_size_MHz": 7.46, "highest_NQR_line_MHz": 2.06}, "O6": {"Vzz_1e21_V_per_m2": -11.7, "asymmetry": 0.76, "isotope": "17O", "quadrupole_coupling_size_MHz": 7.22, "highest_NQR_line_MHz": 1.99}, "O7": {"Vzz_1e21_V_per_m2": 10.5, "asymmetry": 0.99, "isotope": "17O", "quadrupole_coupling_size_MHz": 6.49, "highest_NQR_line_MHz": 1.72}, "O8": {"Vzz_1e21_V_per_m2": 10.8, "asymmetry": 0.96, "isotope": "17O", "quadrupole_coupling_size_MHz": 6.7, "highest_NQR_line_MHz": 1.78}, "O9": {"Vzz_1e21_V_per_m2": -10.9, "asymmetry": 0.9, "isotope": "17O", "quadrupole_coupling_size_MHz": 6.73, "highest_NQR_line_MHz": 1.81}, "O10": {"Vzz_1e21_V_per_m2": -11.3, "asymmetry": 0.84, "isotope": "17O", "quadrupole_coupling_size_MHz": 6.97, "highest_NQR_line_MHz": 1.89}, "O11": {"Vzz_1e21_V_per_m2": -13.7, "asymmetry": 0.71, "isotope": "17O", "quadrupole_coupling_size_MHz": 8.47, "highest_NQR_line_MHz": 2.35}, "O12": {"Vzz_1e21_V_per_m2": -14.8, "asymmetry": 0.69, "isotope": "17O", "quadrupole_coupling_size_MHz": 9.15, "highest_NQR_line_MHz": 2.55}}}, "ground_state": {"method": "r²SCAN+U+rVV10", "program": "our DFT code", "energy_above_hull_meV_per_atom": 85, "magnetic_order": "ferromagnetic", "kind_of_order_is_decided_in_this_method": false}, "notes_on_the_results": {"notes": ["Where the asymmetry is near 1, Vzz's sign and axis say little.", "The remaining notes are on the crystal's structure and ground state.", "The magnetic order is undecided, since the lowest states are too close to rank with confidence."]}, "run_times": {"this_property": ["Our DFT code, r²SCAN+U+rVV10 single point with electric field gradients (75 atoms, 72 k-points, spin-polarised): 3.9 min on 16 vCPUs (Intel Xeon)."]}}